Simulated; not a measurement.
{"formula": "Na2Pb(CO3)2", "space_group": "R-3", "property": "electric field gradients and quadrupole couplings", "method": {"name": "r²SCAN", "program": "dft", "known_error": "In our tests on 74 crystals, 83 quadrupole couplings of various elements lay typically 10% from the measured ones, and within 25% four times in five, though small ones can be far off."}, "notes": ["The gradients are for atoms at rest. Vzz is the tensor's principal value of largest size. A coupling is the size of eQVzz/h, for the isotope's tabulated quadrupole moment Q (Stone, IAEA, INDC(NDS)-0833, 2021).", "Spin–orbit coupling is left out, which can move the gradients at and beside Pb. In our tests it moved some heavy elements' by next to nothing, and Bi's in Bi₂Se₃ by over half.", "We haven't compared a gradient at Pb with measurement, so the known error doesn't cover it.", "The remaining notes are on the crystal's structure and ground state.", "The gap in r²SCAN is typically 20 to 30% too narrow, by our tests.", "With spin–orbit coupling a gap in r²SCAN is usually too narrow, so it needn't be nearer the real one than the gap without."], "caution": "Some of these results are doubtful; see the notes after them.", "structure": {"cell": {"a": 5.106, "c": 18.986}, "sites": [["Na", "6c", 0, 0, 0.1825], ["Pb", "3a", 0, 0, 0], ["C", "6c", 0, 0, 0.4241], ["O", "18f", 0.0245, 0.264, 0.5755]], "relaxed_in": "r²SCAN", "starting_structure": "a calculated one, made by putting other elements into a structure from the Materials Project or the Crystallography Open Database and relaxing it with the learned potential PET-OMat"}, "values": {"sites": {"Na": {"Vzz_1e21_V_per_m2": -0.178, "asymmetry": 0.0, "Vzz_axis": "along c", "isotope": "23Na", "quadrupole_coupling_size_MHz": 0.447, "highest_NQR_line_MHz": 0.223}, "Pb": {"Vzz_1e21_V_per_m2": -13.1, "asymmetry": 0.0}, "C": {"Vzz_1e21_V_per_m2": 3.02, "asymmetry": 0.0}, "O": {"Vzz_1e21_V_per_m2": -12.5, "asymmetry": 0.93, "isotope": "17O", "quadrupole_coupling_size_MHz": 7.75, "highest_NQR_line_MHz": 2.07}}}, "ground_state": {"method": "r²SCAN", "program": "dft", "energy_above_hull_meV_per_atom": 27, "magnetic_order": "none"}, "notes_on_the_results": {"notes": ["Where the asymmetry is near 1, Vzz's sign and axis say little."]}, "run_times": {"this_property": ["r²SCAN single point with electric field gradients (11 atoms, 320 k-points): 11 s on 4 vCPUs (Intel Xeon)."]}}